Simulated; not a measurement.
{"material": "BiTeI on Cu₂WS₄", "family": "stacked monolayers of unlike semiconductors", "design": {"first": "Cu2WS4", "second": "BiTeI"}, "what": "The band offsets of one monolayer on another. The barrier for an electron is the second sheet's conduction edge less the first's, and for a hole the first's valence edge less the second's. Where a sheet's two faces are of different elements, the one named last faces the other sheet. A polar sheet's free structure may be given either way up. No sheet's stability was tested. Structures are Cartesian, in Å.", "method": "The programs are VASP 6.6.1 (our patched build r9) and our DFT code, both without spin polarisation. Each free sheet is relaxed in r²SCAN+rVV10 in VASP, within its structure type, after a rough relaxation in PBEsol. Its band edges against the vacuum are from HSE06 in VASP, plus a shift by spin–orbit coupling. Its r²SCAN edges, which are given for comparison, are also VASP's, without the coupling. For Cu₂WS₄, the spin–orbit shift is from r²SCAN in VASP. For BiTeI, the spin–orbit shift is the difference between HSE06's bands with and without the coupling, in our DFT code. That sheet's bands are then interpolated onto a finer k-mesh, with the help of r²SCAN's bands with the coupling, also from our DFT code. The rise in the vacuum level across BiTeI is from HSE06 in VASP, plus what the coupling adds to it in our DFT code's HSE06. A slightly strained common cell gives the spacing, the binding and the dipole that joining makes, which is added to the offsets. The stack is relaxed in r²SCAN+rVV10 in VASP, with no dipole correction, and then in our DFT code, with a dipole correction, to forces of 0.03 eV/Å. Its binding and dipole are from single points in r²SCAN+rVV10 in our DFT code, with a dipole correction and without spin–orbit coupling. The common cell stands for a twisted or incommensurate stack, on which the spacing and binding depend. The sheets' mixing of states and screening of each other are left out, as are excitons, and an alloy is one ordered cell. The check against measurements used only VASP, with spin–orbit shifts from r²SCAN, so the steps in our DFT code are untested against measurement.", "check_against_measurements": {"summary": "No barrier for electrons was scored against a measurement in this family. Five between dichalcogenides of Mo, W or Pt were missed by 0.07 eV on average (Baranowski 2017, Li 2021, Catanzaro 2023, Zhao 2024, Zhang 2025). The one that was found for another sheet, from MoS₂ into BN, is converted from two measurements for holes that disagree (Xing 2020, Huberich 2026), and the calculation is 1.3 eV under their mean. The barrier for holes failed its check, mostly through doubtful measurements that it missed by up to 2.8 eV, as from WSe₂ into SnS₂ (Zribi 2019). It was 0.4 to 0.5 eV too small into BN from three dichalcogenides (Ulstrup 2019, Sushko 2020, Magorrian 2022), and 0.4 too large from MoSe₂ into PbI₂ (Xiao 2020). From WS₂ into GaS it is 0.97 eV, against 0.58 for stoichiometric GaS and 0.92 for a sulphur-poor film (Lu 2021). The least change below is a guess from those misses. No binding energy was checked.", "properties": {"barrier for electrons": {"bar": "unchecked", "least_change_taken_as_resolved": "0.6 eV"}}, "failed": {"barrier for holes": "an error in a change of 1.12 eV, against a bar of 0.35 and 1.07 for predicting no change, mostly through three doubtful measurements among nine"}}, "caution": "Some of these results are doubtful; see the notes after them.", "first": {"name": "Cu2WS4", "formula": "Cu2WS4", "structure_type": "tetrahedra that share edges", "edges_against_the_facing_vacuum_eV": {"r2SCAN": {"valence": -5.864, "conduction": -4.085}, "HSE06": {"valence": -6.38, "conduction": -3.859}, "HSE06_with_spin_orbit_shift": {"valence": -6.376, "conduction": -3.891}}, "edges_in_this_cell's_zone": ["0.82 Å⁻¹ from Γ", "0.06 Å⁻¹ from Γ"], "gap_eV": 2.485, "least_direct_gap_eV": 2.894, "vacuum_rise_from_far_to_facing_side_eV": 0.0, "before_relaxing": {"symbols": ["Cu", "S", "S", "W", "S", "S", "Cu"], "cell": [[5.444, 0.0, 0.0], [0.0, 5.444, 0.0], [0.0, 0.0, 16.394408]], "positions": [[2.722, 0.0, 8.197204], [1.296216, 1.296216, 7.0], [4.147784, 1.296216, 9.394408], [0.0, 0.0, 8.197204], [1.296216, 4.147784, 9.394408], [4.147784, 4.147784, 7.0], [0.0, 2.722, 8.197204]]}, "relaxed": {"symbols": ["Cu", "S", "S", "W", "S", "S", "Cu"], "cell": [[5.394878, 0.0, 0.0], [0.0, 5.394878, 0.0], [0.0, 0.0, 16.58232]], "positions": [[2.697439, 0.0, 8.29116], [1.288428, 1.288428, 7.0], [4.10645, 1.288428, 9.58232], [0.0, 0.0, 8.29116], [1.288428, 4.10645, 9.58232], [4.10645, 4.10645, 7.0], [0.0, 2.697439, 8.29116]]}}, "second": {"name": "BiTeI", "formula": "BiTeI", "structure_type": "octahedra, like CdI₂", "edges_against_the_facing_vacuum_eV": {"r2SCAN": {"valence": -6.195, "conduction": -4.311}, "HSE06": {"valence": -6.44, "conduction": -4.316}, "HSE06_with_spin_orbit_shift": {"valence": -6.296, "conduction": -5.323}}, "edges_in_this_cell's_zone": ["0.24 Å⁻¹ from Γ", "0.07 Å⁻¹ from Γ"], "gap_eV": 0.974, "least_direct_gap_eV": 1.144, "vacuum_rise_from_far_to_facing_side_eV": 0.572, "before_relaxing": {"symbols": ["I", "Bi", "Te"], "cell": [[4.3043, 0.0, 0.0], [-2.15215, 3.727633, 0.0], [0.0, 0.0, 17.378938]], "positions": [[0.0, 2.485089, 7.0], [0.0, 0.0, 8.698362], [2.15215, 1.242544, 10.378938]]}, "relaxed": {"symbols": ["I", "Bi", "Te"], "cell": [[4.355657, 0.0, 0.0], [-2.177829, 3.77211, 0.0], [0.0, 0.0, 17.788384]], "positions": [[-0.0, 2.51474, 7.0], [-0.0, 0.0, 9.077752], [2.177829, 1.25737, 10.788384]]}}, "alignment": "type I, with both carriers lowest in BiTeI", "barriers_from_first_into_second_eV": {"electron": -1.453, "hole": -0.058}, "stack": {"principal_strains": [[0.0247, 0.0046], [-0.0046, -0.023]], "spacing_A": 3.336, "rigid_binding_meV_per_A2": 11.09, "rise_of_second_sheet_by_the_dipole_eV": -0.021, "before_relaxing": {"symbols": ["Cu", "S", "S", "W", "S", "S", "Cu", "Cu", "S", "S", "W", "S", "S", "Cu", "Cu", "S", "S", "W", "S", "S", "Cu", "Cu", "S", "S", "W", "S", "S", "Cu", "Cu", "S", "S", "W", "S", "S", "Cu", "Cu", "S", "S", "W", "S", "S", "Cu", "Cu", "S", "S", "W", "S", "S", "Cu", "Cu", "S", "S", "W", "S", "S", "Cu", "I", "Bi", "Te", "I", "Bi", "Te", "I", "Bi", "Te", "I", "Bi", "Te", "I", "Bi", "Te", "I", "Bi", "Te", "I", "Bi", "Te", "I", "Bi", "Te", "I", "Bi", "Te", "I", "Bi", "Te", "I", "Bi", "Te", "I", "Bi", "Te", "I", "Bi", "Te", "I", "Bi", "Te", "I", "Bi", "Te"], "cell": [[15.483384, 0.0, 0.0], [0.306325, 15.480355, 0.0], [0.0, 0.0, 23.907704]], "positions": [[2.050295, 5.805133, 8.29116], [2.002067, 7.740177, 7.0], [3.984006, 5.718631, 9.58232], [0.153163, 7.740177, 8.29116], [4.064011, 9.761724, 9.58232], [6.045951, 7.740177, 7.0], [2.126876, 9.675222, 8.29116], [5.997722, 9.675222, 8.29116], [5.949494, 11.610266, 7.0], [7.931434, 9.58872, 9.58232], [4.10059, 11.610266, 8.29116], [8.011438, 13.631812, 9.58232], [9.993378, 11.610266, 7.0], [6.074304, 13.545311, 8.29116], [2.203458, 13.545311, 8.29116], [1.848904, 0.0, 7.0], [4.137169, 13.458809, 9.58232], [0.0, 0.0, 8.29116], [3.910848, 2.021546, 9.58232], [5.892788, 0.0, 7.0], [1.973714, 1.935044, 8.29116], [5.84456, 1.935044, 8.29116], [5.796332, 3.870089, 7.0], [7.778271, 1.848543, 9.58232], [3.947427, 3.870089, 8.29116], [7.858276, 5.891635, 9.58232], [9.840215, 3.870089, 7.0], [5.921141, 5.805133, 8.29116], [9.791987, 5.805133, 8.29116], [9.743759, 7.740177, 7.0], [11.725699, 5.718631, 9.58232], [7.894855, 7.740177, 8.29116], [11.805703, 9.761724, 9.58232], [13.787643, 7.740177, 7.0], [9.868568, 9.675222, 8.29116], [13.739415, 9.675222, 8.29116], [13.691186, 11.610266, 7.0], [0.189742, 9.58872, 9.58232], [11.842282, 11.610266, 8.29116], [0.269746, 13.631812, 9.58232], [2.251686, 11.610266, 7.0], [13.815996, 13.545311, 8.29116], [9.94515, 13.545311, 8.29116], [9.590596, 0.0, 7.0], [11.878861, 13.458809, 9.58232], [7.741692, -0.0, 8.29116], [11.652541, 2.021546, 9.58232], [13.63448, -0.0, 7.0], [9.715406, 1.935044, 8.29116], [13.586252, 1.935044, 8.29116], [13.538024, 3.870089, 7.0], [0.036579, 1.848543, 9.58232], [11.68912, 3.870089, 8.29116], [0.116584, 5.891635, 9.58232], [2.098523, 3.870089, 7.0], [13.662833, 5.805133, 8.29116], [13.231385, 9.802221, 13.11932], [14.985797, 11.52226, 15.197072], [12.590885, 12.210277, 16.907704], [12.117472, 5.674126, 13.11932], [13.871885, 7.394166, 15.197072], [11.476972, 8.082182, 16.907704], [11.00356, 1.546032, 13.11932], [12.757973, 3.266071, 15.197072], [10.36306, 3.954087, 16.907704], [10.195973, 12.898292, 13.11932], [11.950385, 14.618331, 15.197072], [9.555473, 15.306348, 16.907704], [9.082061, 8.770197, 13.11932], [10.836473, 10.490237, 15.197072], [8.441561, 11.178253, 16.907704], [7.968148, 4.642103, 13.11932], [9.722561, 6.362142, 15.197072], [7.327648, 7.050158, 16.907704], [6.854236, 0.514008, 13.11932], [8.608648, 2.234047, 15.197072], [6.213736, 2.922064, 16.907704], [6.046649, 11.866268, 13.11932], [7.801061, 13.586308, 15.197072], [5.406149, 14.274324, 16.907704], [4.932736, 7.738174, 13.11932], [6.687149, 9.458213, 15.197072], [4.292236, 10.146229, 16.907704], [3.818824, 3.610079, 13.11932], [5.573237, 5.330118, 15.197072], [3.178324, 6.018135, 16.907704], [3.011237, 14.962339, 13.11932], [4.459324, 1.202024, 15.197072], [2.064412, 1.89004, 16.907704], [1.897325, 10.834245, 13.11932], [3.651737, 12.554284, 15.197072], [1.256825, 13.2423, 16.907704], [0.783412, 6.70615, 13.11932], [2.537825, 8.426189, 15.197072], [15.626297, 9.114206, 16.907704], [15.152884, 2.578055, 13.11932], [1.423912, 4.298095, 15.197072], [14.512384, 4.986111, 16.907704], [14.345297, 13.930316, 13.11932], [0.31, 0.17, 15.197072], [13.398472, 0.858016, 16.907704]]}, "relaxed": {"symbols": ["Cu", "S", "S", "W", "S", "S", "Cu", "Cu", "S", "S", "W", "S", "S", "Cu", "Cu", "S", "S", "W", "S", "S", "Cu", "Cu", "S", "S", "W", "S", "S", "Cu", "Cu", "S", "S", "W", "S", "S", "Cu", "Cu", "S", "S", "W", "S", "S", "Cu", "Cu", "S", "S", "W", "S", "S", "Cu", "Cu", "S", "S", "W", "S", "S", "Cu", "I", "Bi", "Te", "I", "Bi", "Te", "I", "Bi", "Te", "I", "Bi", "Te", "I", "Bi", "Te", "I", "Bi", "Te", "I", "Bi", "Te", "I", "Bi", "Te", "I", "Bi", "Te", "I", "Bi", "Te", "I", "Bi", "Te", "I", "Bi", "Te", "I", "Bi", "Te", "I", "Bi", "Te", "I", "Bi", "Te"], "cell": [[15.483384, 0.0, 0.0], [0.306325, 15.480355, 0.0], [0.0, 0.0, 23.862901]], "positions": [[2.276854, 5.964518, 8.265458], [2.243298, 7.941277, 7.054054], [4.151932, 5.834497, 9.620081], [0.364351, 7.895369, 8.257229], [4.24555, 9.980862, 9.683282], [6.192647, 7.936361, 7.112217], [2.318391, 9.849185, 8.39919], [6.154729, 9.870414, 8.384234], [6.100282, 11.799998, 7.108857], [8.119463, 9.796565, 9.594235], [4.275526, 11.809354, 8.394243], [8.221313, 13.820271, 9.68022], [10.220476, 11.839637, 7.064508], [6.27918, 13.729368, 8.396991], [2.393441, 13.751495, 8.395944], [2.016824, 0.145939, 7.039685], [4.328315, 13.645582, 9.664803], [0.191696, 0.205068, 8.327806], [4.11446, 2.185821, 9.571506], [6.151491, 0.18002, 7.110479], [2.195621, 2.109348, 8.257979], [6.088862, 2.114361, 8.379422], [6.056244, 4.04939, 7.107154], [7.989928, 2.003437, 9.693086], [4.176865, 4.026826, 8.309246], [8.076543, 6.145908, 9.636472], [9.989442, 4.046475, 7.074867], [6.119323, 5.991928, 8.396011], [9.95977, 6.018941, 8.292207], [9.861684, 7.945082, 7.007049], [11.941368, 5.96899, 9.473654], [8.062815, 7.957226, 8.328901], [11.99071, 9.907551, 9.55137], [14.0422, 7.954927, 6.940305], [10.044079, 9.877945, 8.287831], [13.936292, 9.827677, 8.300209], [13.900554, 11.807694, 7.096128], [0.347579, 9.667205, 9.617005], [12.051253, 11.783299, 8.344043], [15.959537, 13.897843, 9.672369], [2.431529, 11.807618, 7.139133], [14.017621, 13.733068, 8.411131], [10.158895, 13.7166, 8.417065], [9.816433, 0.177299, 7.156259], [12.083115, 13.574041, 9.684483], [7.968813, 0.174478, 8.40561], [11.895688, 2.315438, 9.627039], [13.818078, 0.175558, 7.091175], [9.921242, 2.136127, 8.414593], [13.781601, 2.155175, 8.295151], [13.668235, 4.033274, 6.942288], [0.254395, 2.084303, 9.528995], [11.872428, 4.090707, 8.271412], [0.300017, 6.014446, 9.454795], [2.384121, 4.04073, 6.977808], [13.857037, 5.994704, 8.162472], [13.032773, 9.498432, 12.98253], [14.76131, 11.285203, 15.052429], [12.373385, 11.965132, 16.785455], [11.860852, 5.378969, 13.03439], [13.623193, 7.146147, 15.125616], [11.215722, 7.859981, 16.823568], [10.71842, 1.273528, 12.973993], [12.486318, 3.010089, 15.136754], [10.069496, 3.702448, 16.84079], [9.983348, 12.599957, 12.899573], [11.707352, 14.366644, 15.053692], [9.300932, 15.062924, 16.763631], [8.885002, 8.455232, 12.943233], [10.60976, 10.242036, 15.037425], [8.214041, 10.980791, 16.728721], [7.693413, 4.384121, 12.950541], [9.465759, 6.115273, 15.091119], [7.063065, 6.868782, 16.776534], [6.556881, 0.290528, 12.890994], [8.344334, 1.99825, 15.049268], [5.947167, 2.714286, 16.766433], [5.824636, 11.624225, 12.849784], [7.573509, 13.363432, 14.961412], [5.20228, 14.069072, 16.71036], [4.6778, 7.513825, 12.913572], [6.461258, 9.242679, 14.9878], [4.096549, 9.979111, 16.724149], [3.486554, 3.428357, 12.959923], [5.313244, 5.119437, 15.0382], [2.946356, 5.829963, 16.794253], [2.697764, 14.780188, 12.8942], [4.202797, 0.992696, 15.003913], [1.838532, 1.655411, 16.794305], [1.657409, 10.606852, 12.915729], [3.432052, 12.350358, 14.966513], [1.081948, 13.014017, 16.757837], [0.506123, 6.472817, 13.006491], [2.300815, 8.213865, 15.041431], [15.422244, 8.903028, 16.807418], [14.825397, 2.357895, 13.013892], [1.155228, 4.074966, 15.105805], [14.251815, 4.739526, 16.866152], [14.081757, 13.672658, 12.957406], [0.061429, -0.061257, 15.059903], [13.159576, 0.577599, 16.826599]]}}, "notes_on_the_results": {"warnings": ["One barrier is too near zero for this method to settle the type of alignment."]}, "run_times": ["HSE06 bands of a free sheet in our DFT code, on 12×12 k-points (3 atoms): 35 s on 16 vCPUs (Intel Xeon).", "HSE06 bands of a free sheet with spin–orbit coupling in our DFT code, on 12×12 k-points (3 atoms): 598 s on 16 vCPUs (Intel Xeon).", "r²SCAN bands of a free sheet with spin–orbit coupling in our DFT code, on 24×24 k-points (3 atoms): 79 s on 16 vCPUs (Intel Xeon).", "relaxation in r²SCAN+rVV10, in our DFT code (101 atoms): 285 s on 16 vCPUs (Intel Xeon).", "single point in r²SCAN+rVV10, in our DFT code, 3 runs (45 to 101 atoms): 29 to 55 s each on 16 vCPUs (AMD EPYC)."]}